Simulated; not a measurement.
{"molecule": "Ru(iPrCp)2", "what": "The cross section and rate for the ionisation of bis(isopropylcyclopentadienyl)ruthenium by electrons, with its polarisability, in the gas", "formula": "C16H22Ru", "ligands": {"iPrCp": "isopropylcyclopentadienyl"}, "about": "Each species is calculated as one molecule in vacuum, in its lowest form found. Molecules are chosen to fill series, and some have never been made.", "series": ["The ions of M(iPrCp)2, in the gas", "The ions of RuX2, in the gas"], "method": {"structure": "The lowest form found of the neutral, a singlet, from starts that the learned potential OrbMol-v2 proposed. It was relaxed in ωB97X-D3(BJ), in PySCF.", "cross_section": "The binary-encounter-Bethe (BEB) model of Kim and Rudd (Phys. Rev. A 50, 3954), a formula with no fitted constant, on the binding and kinetic energies of Hartree–Fock orbitals from PySCF 2.15.1. Those are in def2-TZVP. The level with the largest share (98%) of the orbital that ωB97X-D3(BJ)'s ion lacks is moved to ωB97M-V's vertical ionisation energy, as is any that lies above that, and the others keep Hartree–Fock's energies, which are often too deep. The rates depend strongly on those levels, so they're rougher than the peak. It's the total over all the ions that a collision gives, but leaves out excitation followed by autoionisation. Orbitals of like energies are listed together. Atoms beyond Ne have that basis uncontracted, and SBKJC core potentials, after Huo and Kim (Chem. Phys. Lett. 319, 576). Ionisation from those cores is left out.", "on_G₀W₀'s_levels": "The same sum, on ωB97X-D3(BJ)'s orbitals in that basis, with their binding energies from PySCF's G₀W₀ (density-fitted, by analytic continuation), and with no level moved. Each estimates a band of the photoelectron spectrum, without spin–orbit coupling, though beyond about 20 eV a real band often breaks up into satellites. Levels that DFT puts deeper than 40 eV only keep DFT's energies, and are marked so. A level's make-up is Löwdin's, in the free atoms' orbitals.", "dipole_and_polarisability": "ωB97M-V without its VV10 term, in PySCF, with all electrons in x2c-TZVPPall and diffuse functions. The polarisability is the electronic part alone, from the dipole in small static fields."}, "checks_against_measurements": ["On 1 measured peak cross section of a transition metal's compound, BEB on Hartree–Fock's levels is off by 0.30 Å² (2.0%), but that is too few to judge. BEB on G₀W₀'s levels is off by 9.7%.", "The rates, and the cross sections away from the peak, aren't checked.", "On 23 measured first photoelectron bands of transition metals' compounds (mostly closed shells), G₀W₀ is off by a mean of 0.25 eV (2.6%) and at most 0.7 eV, which passes the limit of 5% that was set beforehand. Their deeper levels aren't checked.", "On 16 measured polarisabilities (of hydrides, halides, three metallocenes and OsO4), ωB97M-V is off by a mean of 0.31 Å³ (3.6%), which passes the limit of 6% that was set beforehand, as do its trends. Its mean signed error is -2.2%, and its largest is 0.93 Å³. Its differences between related molecules are 11% off, and 23 of the 23 that are clearly not zero have the right sign."], "doubts": ["Some of these results are doubtful; see the notes after them."], "vertical_ionisation_energy_eV": {"ωB97M-V": 7.06, "PBE0-D3(BJ)": 6.94, "r²SCAN-D4": 6.95, "B2GP-PLYP-D3(BJ)": 7.2}, "Hartree–Fock_orbitals_[binding_eV,kinetic_eV,electrons]": [[8.5, 30.8, 4], [9.2, 61.6, 4, "moved to the ionisation energy"], [9.9, 63.4, 2], [10.3, 38.4, 4], [12.6, 32.1, 4], [12.9, 35.7, 6], [13.1, 34.7, 2], [13.6, 29.7, 2], [14.0, 32.9, 4], [14.4, 35.0, 2], [14.5, 30.0, 6], [14.7, 30.3, 2], [15.2, 32.1, 6], [15.5, 28.4, 2], [16.0, 29.1, 4], [16.8, 26.8, 4], [18.5, 30.6, 4], [19.7, 31.4, 4], [20.2, 35.2, 4], [22.1, 35.9, 4], [25.1, 35.6, 4], [26.0, 40.7, 8], [29.2, 36.0, 4], [31.5, 39.8, 2], [32.1, 37.6, 2], [59.1, 59.5, 6], [86.4, 37.1, 2], [305.5, 435.9, 32]], "BEB_cross_section_Å²": {"8 eV": 0.351, "10 eV": 1.72, "12 eV": 3.74, "15 eV": 7.68, "20 eV": 16.6, "30 eV": 29.9, "50 eV": 41.1, "70 eV": 43.5, "100 eV": 42.3, "200 eV": 33.6, "500 eV": 19.8, "1000 eV": 12.0}, "its_peak": {"eV": 74, "Å²": 43.5}, "BEB_rate_coefficient_for_Maxwellian_electrons_m³_per_s": {"kT = 2 eV": {"value": 2.2e-15, "with_the_methods'_highest_and_lowest_ionisation_energies": [2.1e-15, 2.3e-15]}, "kT = 3 eV": {"value": 1.3e-14, "with_the_methods'_highest_and_lowest_ionisation_energies": [1.2e-14, 1.3e-14]}, "kT = 5 eV": {"value": 6.7e-14, "with_the_methods'_highest_and_lowest_ionisation_energies": [6.6e-14, 6.8e-14]}, "kT = 10 eV": {"value": 3.1e-13, "with_the_methods'_highest_and_lowest_ionisation_energies": [3.1e-13, 3.2e-13]}}, "on_G₀W₀'s_levels": {"G₀W₀_levels_[binding_eV,kinetic_eV,electrons,make-up]": [[7.2, 60.3, 6, "82% Ru 4d"], [8.3, 32.8, 4, "94% C 2p"], [9.8, 41.8, 4, "68% C 2p, 25% Ru 4d"], [11.7, 35.3, 8, "71% C 2p, 26% H 1s"], [12.0, 34.9, 4, "74% C 2p"], [12.4, 30.6, 2, "78% C 2p"], [12.9, 34.4, 6, "72% C 2p, 25% H 1s"], [13.2, 31.4, 4, "72% C 2p, 22% H 1s"], [13.5, 29.8, 4, "65% C 2p, 32% H 1s"], [13.7, 33.6, 4, "68% C 2p, 25% H 1s"], [14.1, 29.9, 4, "72% C 2p, 22% H 1s"], [14.6, 30.0, 4, "67% C 2p, 25% H 1s"], [15.3, 27.7, 4, "70% C 2p, 22% H 1s"], [16.6, 31.6, 4, "62% C 2p, 21% H 1s"], [17.5, 31.1, 4, "52% C 2p, 26% H 1s"], [17.8, 35.8, 4, "50% C 2p, 24% C 2s"], [19.5, 36.7, 4, "38% C 2p, 33% C 2s"], [22.1, 36.6, 4, "50% C 2s, 32% H 1s"], [22.2, 41.5, 8, "52% C 2s, 30% C 2p"], [25.0, 36.7, 4, "61% C 2s, 20% C 2p"], [26.7, 39.4, 4, "64% C 2s, 22% C 2p"], [51.8, 60.2, 4, "98% Ru 4p", "DFT's"], [52.9, 59.1, 2, "96% Ru 4p", "DFT's"], [75.6, 37.4, 2, "94% Ru 4s", "DFT's"], [279.6, 435.5, 32, "99% C 1s", "DFT's"]], "BEB_cross_section_Å²": {"8 eV": 0.412, "10 eV": 2.27, "12 eV": 4.64, "15 eV": 10.4, "20 eV": 21.2, "30 eV": 36.3, "50 eV": 48.1, "70 eV": 50.2, "100 eV": 48.3, "200 eV": 37.9, "500 eV": 22.1, "1000 eV": 13.3}, "its_peak": {"eV": 70, "Å²": 50.2}, "BEB_rate_coefficient_for_Maxwellian_electrons_m³_per_s": {"kT = 2 eV": 2.8e-15, "kT = 3 eV": 1.6e-14, "kT = 5 eV": 8.5e-14, "kT = 10 eV": 3.8e-13}, "agreement": "Its first level, at 7.18 eV, is 1% above ωB97M-V's vertical ionisation energy without its spin–orbit shift. Its peak is 15% above that on Hartree–Fock's levels, and its rate at kT = 3 eV is 29% above theirs."}, "in_ωB97M-V": {"dipole_moment_D": 0.29, "mean_polarisability_Å³": 30.0}, "atoms_in_ωB97X-D3(BJ)_Å": "Ru 0.000 0.000 0.000; C 2.043 -0.498 0.513; C 1.293 -1.707 0.320; C 1.133 -2.809 1.340; C -0.165 -3.595 1.147; C 2.355 -3.738 1.310; C 0.832 -1.708 -1.039; C 1.284 -0.505 -1.672; C 2.034 0.244 -0.711; H 2.546 -0.208 1.435; H 1.095 -2.324 2.331; H -0.153 -4.152 0.196; H -1.034 -2.921 1.135; H -0.300 -4.331 1.957; H 3.286 -3.177 1.483; H 2.438 -4.233 0.328; H 2.276 -4.521 2.082; H 0.238 -2.489 -1.511; H 1.093 -0.215 -2.704; H 2.519 1.204 -0.884; C -1.002 1.903 0.255; C -0.932 1.234 1.524; C -0.293 1.769 2.788; C 0.120 0.643 3.740; C 0.891 2.689 2.484; C -1.659 0.002 1.389; C -2.164 -0.087 0.053; C -1.758 1.091 -0.649; H -0.560 2.869 0.016; H -1.066 2.373 3.300; H -0.740 0.030 4.049; H 0.851 -0.020 3.252; H 0.579 1.056 4.652; H 1.337 3.069 3.417; H 0.590 3.560 1.882; H 1.666 2.142 1.923; H -1.809 -0.738 2.173; H -2.759 -0.904 -0.354; H -1.985 1.330 -1.687", "notes_on_the_results": {"doubts": ["In PBE0-D3(BJ) and r²SCAN-D4, Ru(iPrCp)2⁺ at the neutral's structure slid away from the electronic state that it started in."]}, "run_times": ["ωB97X-D3(BJ) relaxations of a neutral species, with its vibrations, and its single points in four functionals and with spin–orbit coupling, and its ions at that structure, its Hartree–Fock orbitals and its dipole in small fields, in PySCF (39 atoms): 3,447 s on 32 vCPUs (AMD EPYC).", "ωB97X-D3(BJ) single points of a neutral and its cation, with the neutral's Hartree–Fock orbitals and G0W0 levels, in PySCF (39 atoms): 1,186 s on 32 vCPUs (Intel Xeon)."]}